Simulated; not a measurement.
{"step": "Cu(dmap)2* + H* → Cu(dmap)* + Hdmap*", "abbreviations": {"Hdmap": "1-dimethylamino-2-propanol, C5H13NO", "dmap": "1-dimethylamino-2-propoxide, C5H12NO"}, "face": "θ-CuAl₂(001)", "about": "Part of a network of reactions for the thermal atomic layer deposition of CuAl2 on itself. The slab was cut from the crystal at rev-vdW-DF2's lattice (a = 6.044, c = 4.870 Å), and is 7.1 Å thick, with its lowest 55% of atoms held and Al outermost. In rev-vdW-DF2 it had the lowest surface energy of 29 endings of 9 low-index faces that aren't polar, each in its smallest cell, at chemical potentials midway between those of the film's equilibria with its two neighbouring solids. In rev-vdW-DF2's tests of this slab with Cl, CO and an adatom, a finer k-mesh than the energies' moved an energy of adsorption by up to 0.07 eV (5.8%), a wider cell (where the site was the same) by 0.02 eV (1.8%), and more held layers by 0.10 eV (8.0%), where the percentages are of those energies' mean size. The film is taken to be this form of the crystal, though it may grow in another, or be amorphous.", "method": "Plane-wave PAW DFT in our DFT code. rev-vdW-DF2 made the structures and vibrations, from starts that learned potentials proposed, and r²SCAN+rVV10, optB88-vdW and RPBE are single points on those structures. optB88-vdW is close kin to rev-vdW-DF2, so their agreement shows little, and RPBE has no dispersion, so it binds large fragments too weakly. A star marks what is adsorbed. Each fragment is alone in its cell on a clean face, where a film that grows is crowded and rough. Energies are electronic, with no zero-point energy unless they say so. The slab is Al80Cu30, with its lowest 60 atoms held, in a cell of 1.83 nm² by 25 Å, with a dipole correction. Its k-mesh is 2×2 shifted for structures and 3×3 for energies, which are extrapolated from a Gaussian smearing of 0.2 eV. Each energy had a search for lower electronic states. rev-vdW-DF2's also tested for a magnet, and the other methods have spin only where it found one. Wavenumbers are with the slab held still, so by the reduced mass the stretch of a bond to one of its atoms is too low, by up to about half where that atom is much the lighter. Reactants and products are each at their lowest found, and apart, from runs that aren't among those timed here. For a metal complex that any cycle doses, a whole silane, H2, O2, O3 and N2O, that is only among the forms in which it lands from the gas. Atoms count as bonded within 1.22 times the sum of their covalent radii plus 0.1 Å, and hollows of different stacking aren't told apart.", "search": "The learned potential PET-MAD began 32 scans, and refined the lowest, which it also tried at 24 other places. Another learned potential climbed from 32 copies of the lowest tops. A second search began from a low pose of Cu(dmap)2* that DFT had relaxed. DFT tried 2 of the lowest paths, and a lower one may exist. Moves between sites and conformers are taken to be faster than the step. One calculator jumped between all these structures, which is the likely cause of any warning on its trajectory's energy.", "known_errors": ["Against 15 barriers of small molecules on Ru, Rh, Ir and NiAl, derived from measurements (three are those of functionals that match molecular beams, one of them RPBE), the mean absolute error was 0.41 eV (46% of the mean size) in rev-vdW-DF2, 0.50 (55%) in r²SCAN+rVV10, 0.35 (39%) in optB88-vdW and 0.16 (18%) in RPBE. On average rev-vdW-DF2 put the 7 from the gas 0.56 eV (77%) too low, the 5 splittings on the surface 0.29 eV (31%) too low and the 3 recombinations 0.28 eV (22%) too high. In rev-vdW-DF2, 29 differences between them of over 0.2 eV (0.87 on average) were 58% off, and 86% had the right sign. So rev-vdW-DF2 missed our pass mark (0.2 eV and 25%, with differences under 50% off and 85% right in sign). RPBE met it. Trends between faces are barely tested. No measured case had a halogen, a precursor or a large ligand, or was on Mo or a silicide.", "In all 26 whole reactions that were checked against tabulated enthalpies (of metal halides, carbonyls and RuO₄), all four methods put the way from the gaseous precursor to the film too far uphill, by a mean 1.6 to 1.9 eV a molecule (47% to 57% of the mean size). Their spread doesn't show this error, and how it's shared among the steps is unknown.", "A random 162 steps were searched again on PET-MAD alone, about three times as hard and from another seed. In rev-vdW-DF2 its top was over 0.1 eV lower (about 14% of a typical barrier) in 24, and that much higher in 11. Only 10 of the lower ones were converged saddles that lead to the products, and those were at most 0.5 eV lower.", "As a test of the program alone, VASP made r²SCAN+rVV10 single points on the same structures for 1099 steps of smaller fragments without spin. Its barriers differed from our DFT code's by a mean 0.004 eV (0.6% of their mean size), and by at most 0.03."], "outcome": "The top is a saddle that was converged on DFT's forces, with a negative curvature along its mode. DFT relaxations from its two sides gave the structures before and after it. Those could stop at 0.05 eV/Å, so either may be a shelf and no true minimum. The Cu–O distance is already 2.26 Å in the minimum before this saddle, as such a bond is stretched in the reactant too.", "top_above_the_reactants_eV": {"r²SCAN+rVV10": 1.25, "optB88-vdW": 1.43, "RPBE": 1.27}, "reaction_energy_eV": {"rev-vdW-DF2": 0.29, "r²SCAN+rVV10": 0.24, "optB88-vdW": 0.46, "RPBE": 0.0, "range": "0.46 eV, 186% of their mean size (0.22 eV without RPBE)", "signs": "too near zero to tell"}, "rates": {"about": "By transition-state theory, at kT/h over the highest in free energy of the top and the two sides, with no tunnelling, diffusion or count of equivalent paths. Where two fragments meet, a constant is per site, and is to be multiplied by both coverages. The adsorbate's atoms vibrate harmonically on a rigid slab, with imaginary modes and those under 50 cm⁻¹ raised to that, which understates the entropy of what is loosely bound.", "°C": [200, 300, 400], "forward": {"rev-vdW-DF2_zero_point_change_to_the_top_eV": -0.04, "rev-vdW-DF2_prefactor_over_the_top_at_300_°C_per_s": "9.1e+12", "log10_rate_constant_per_s": {"rev-vdW-DF2": [-0.3, 2.1, 3.7], "r²SCAN+rVV10": [0.0, 2.3, 3.9], "optB88-vdW": [-1.9, 0.8, 2.6], "RPBE": [-0.1, 2.2, 3.8], "range": [1.9, 1.5, 1.3], "range_without_RPBE": [1.9, 1.5, 1.3]}}, "backward": {"rev-vdW-DF2_zero_point_change_to_the_top_eV": -0.17, "rev-vdW-DF2_prefactor_over_the_top_at_300_°C_per_s": "6.8e+12", "log10_rate_constant_per_s": {"rev-vdW-DF2": [4.1, 5.6, 6.8], "r²SCAN+rVV10": [3.8, 5.4, 6.6], "optB88-vdW": [4.4, 5.9, 7.0], "RPBE": [1.2, 3.2, 4.7], "range": [3.2, 2.7, 2.3], "range_without_RPBE": [0.6, 0.5, 0.4]}}}, "in_rev-vdW-DF2": {"apart": {"Cu(dmap)2*": "Cu to 4 Al and 1 Cu; O to 1 Al; N to 1 Al; O to 2 Al", "H*": "H to 1 Al", "Cu(dmap)*": "Cu to 4 Al and 1 Cu; O to 2 Al", "Hdmap*": "O to 1 Al; N to 1 Al"}, "along_the_path": {"before": {"eV_against_the_top_on_the_structures_mesh": -1.22, "parting_Cu1–O8_Å": 2.26, "forming_O8–H40_Å": 2.34, "bonded": "Cu to 4 Al and 1 Cu; O to 1 Al; N to 1 Al; O to 2 Al; H to 2 Al"}, "top": {"eV_against_the_top_on_the_structures_mesh": 0.0, "parting_Cu1–O8_Å": 2.75, "forming_O8–H40_Å": 1.23, "bonded": "Cu to 4 Al and 1 Cu; O to 1 Al; N to 1 Al; O to 2 Al"}, "after": {"eV_against_the_top_on_the_structures_mesh": -0.25, "parting_Cu1–O8_Å": 3.25, "forming_O8–H40_Å": 0.99, "bonded": "Cu to 4 Al and 1 Cu; O to 1 Al; N to 1 Al; O to 2 Al"}}, "at_the_top": {"bonds_to_the_slab_Å": {"Cu1–Cu(s)": [2.33], "Cu1–Al(s)": [2.54, 2.65, 2.76, 2.77], "O8–Al(s)": [1.97], "N12–Al(s)": [2.29], "O27–Al(s)": [1.89, 1.93]}, "own_bonds_Å": {"C2–C6": 1.52, "C6–O8": 1.45, "C6–C9": 1.54, "C9–N12": 1.49, "N12–C13": 1.48, "N12–C17": 1.48, "C21–C25": 1.52, "C25–O27": 1.44, "C25–C28": 1.54, "Cu1–N31": 2.08, "C28–N31": 1.49, "N31–C32": 1.48, "N31–C36": 1.49, "O8–H40": 1.23}, "bader_charge_e": -1.95, "bader_charges_e": {"Cu1": -0.19, "C2": 0.03, "C6": 0.43, "O8": -1.19, "C9": 0.28, "N12": -1.07, "C13": 0.27, "C17": 0.29, "C21": 0.01, "C25": 0.47, "O27": -1.46, "C28": 0.28, "N31": -0.93, "C32": 0.31, "C36": 0.28}, "work_function_eV": {"clean": 4.06, "with_it": 2.64}, "d_band_centre_of_the_bonded_atoms_when_clean_eV": -3.81, "largest_move_of_a_slab_atom_Å": 0.49, "wavenumbers_cm-1": "1240i 47 52 61 70 74 82 98 125 127 140 143 164 174 183 198 204 210 220 239 242 247 275 280 286 309 314 327 340 342 414 421 429 447 455 471 498 505 538 640 778 790 821 839 849 900 905 912 917 967 984 1002 1004 1032 1034 1067 1073 1085 1086 1109 1127 1137 1156 1161 1170 1196 1216 1219 1269 1276 1306 1314 1321 1331 1353 1355 1362 1371 1381 1387 1400 1407 1416 1421 1423 1423 1429 1432 1434 1437 1438 1441 1444 1446 1451 1468 2795 2857 2864 2868 2882 2884 2892 2894 2933 2936 2941 2969 2976 2991 2992 3001 3001 3015 3017 3019 3026 3032 3033 3064", "structure_Å": "Cu1 0.00 0.00 1.29; C2 -2.49 -3.15 4.04; H3 -3.53 -2.98 3.73; H4 -2.17 -2.31 4.68; H5 -2.45 -4.08 4.63; C6 -1.59 -3.26 2.82; H7 -1.94 -4.09 2.17; O8 -1.69 -2.03 2.04; C9 -0.11 -3.47 3.17; H10 0.46 -2.62 2.78; H11 0.02 -3.51 4.27; N12 0.52 -4.69 2.59; C13 1.94 -4.70 3.01; H14 2.02 -4.72 4.11; H15 2.44 -3.80 2.62; H16 2.44 -5.59 2.58; C17 -0.13 -5.89 3.14; H18 -0.08 -5.87 4.25; H19 -1.19 -5.94 2.83; H20 0.37 -6.79 2.76; C21 3.83 1.14 3.30; H22 4.81 1.34 2.84; H23 3.84 1.57 4.31; H24 3.71 0.05 3.37; C25 2.74 1.80 2.45; H26 3.06 2.85 2.28; O27 2.66 1.14 1.18; C28 1.34 1.95 3.06; H29 1.46 2.38 4.08; H30 0.79 2.68 2.45; N31 0.45 0.75 3.17; C32 1.02 -0.27 4.07; H33 1.37 0.20 5.02; H34 1.86 -0.78 3.59; H35 0.25 -1.00 4.31; C36 -0.84 1.21 3.74; H37 -0.69 1.60 4.76; H38 -1.54 0.37 3.77; H39 -1.26 2.00 3.10; H40 -2.79 -1.74 1.58; Cu(s) -0.16 -0.21 -1.03; Al(s) -1.92 1.32 0.03; Al(s) 1.35 1.59 -0.17; Al(s) -1.41 -2.05 0.10; Al(s) 1.54 -1.90 -0.01; Al(s) 0.60 -4.44 0.32; Al(s) 4.06 0.66 -0.01"}}, "notes": ["Whatever has over nine atoms other than H is in a wider cell than the rest. Each energy is taken against its own cell's clean slab."], "doubts": ["Some of these results are doubtful; see the notes after them."], "notes_on_the_results": {"doubts": ["Cu(dmap)2* is 0.27 eV higher in rev-vdW-DF2 in the lowest pose found with no bond past the usual limit."]}, "run_times": ["a search for a fragment's poses with the learned potential PET-MAD (149 atoms): 1,717 s on 16 vCPUs (AMD EPYC).", "a search for a step's saddles with the learned potential PET-MAD, 2 runs (150 atoms): 4,879 to 8,032 s each on 16 vCPUs (AMD EPYC, Intel Xeon).", "rev-vdW-DF2 search for a saddle and its ends in our DFT code, with the learned potential PET-MAD choosing the steps, 4 runs (150 atoms): 304 to 903 s each on 16 vCPUs (AMD EPYC).", "rev-vdW-DF2 relaxation of a slab in our DFT code (110 atoms): 31 s on 16 vCPUs (AMD EPYC).", "rev-vdW-DF2 single point on a slab in our DFT code, with a search for lower electronic states, 3 runs (110 to 150 atoms): 31 to 493 s each on 16 vCPUs (AMD EPYC, Intel Xeon).", "r²SCAN+rVV10 single point on a slab in our DFT code, with a search for lower electronic states, 2 runs (110 to 150 atoms): 165 to 287 s each on 16 vCPUs (AMD EPYC).", "optB88-vdW single point on a slab in our DFT code, with a search for lower electronic states, 2 runs (110 to 150 atoms): 66 to 167 s each on 16 vCPUs (AMD EPYC, Intel Xeon).", "RPBE single point on a slab in our DFT code, with a search for lower electronic states, 2 runs (110 to 150 atoms): 41 to 82 s each on 16 vCPUs (AMD EPYC, Intel Xeon).", "searches for saddles and their ends with a learned potential, and not DFT (150 atoms): 9 s on one shared H100.", "rev-vdW-DF2 force constants of an adsorbate by finite differences in our DFT code, 7 runs (150 atoms): 757 to 2,586 s each on 16 vCPUs (AMD EPYC, Intel Xeon)."]}